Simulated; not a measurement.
{"series": "Ions by the loss of X from TeX, in the gas", "what_changes": "the ligand X", "about": "These values are gathered from the members' own records, and the series may have further members that aren't given here. A pair of members is compared in the methods that have both. The methods disagree on it if two put it in opposite orders, each by more than any stated margin, and it's otherwise too close to tell if one is within that margin. Signs are counted likewise. A percentage is null where the mean size is within the margin. Agreement between methods doesn't show that they're right.", "quantities": [{"quantity": "the threshold at 0 K of dissociative attachment, with the electron on what is lost, in eV", "methods_and_checks": ["A threshold is the least energy that an electron has to bring for the parts at rest, with no barrier or resonance calculated, and a negative one means that the step gives out energy. Single points in PySCF, in a triple-zeta basis with diffuse functions (quadruple zeta for CCSD(T)), on ωB97X-D3(BJ) structures, with a shared spin–orbit shift and, unless the value is vertical, zero-point energy. A member may never have been made. Each ion has the lowest form that any start reached. Other isomers weren't searched for, and may lie lower. Thresholds of attachment aren't checked against measurements."], "members": [{"member": "e⁻ + TeH → Te + H⁻ (X = H)", "ωB97M-V": 1.97, "PBE0-D3(BJ)": 2.13, "r²SCAN-D4": 2.07, "B2GP-PLYP-D3(BJ)": 2.13, "CCSD(T)": 1.97}, {"member": "e⁻ + TeMe → Te + CH3⁻ (X = Me)", "ωB97M-V": 2.21, "PBE0-D3(BJ)": 2.37, "r²SCAN-D4": 2.27, "B2GP-PLYP-D3(BJ)": 2.24, "CCSD(T)": 2.14}, {"member": "e⁻ + Te(iPr) → Te + iPr⁻ (X = iPr, isopropyl)", "note": "Te(iPr) keeps 1 imaginary mode, of up to 65i cm⁻¹, which pushing the atoms that way didn't remove.", "ωB97M-V": 2.35, "PBE0-D3(BJ)": 2.47, "r²SCAN-D4": 2.33, "B2GP-PLYP-D3(BJ)": 2.39, "CCSD(T)": 2.28}, {"member": "e⁻ + Te(tBu) → Te + tBu⁻ (X = tBu, tert-butyl)", "ωB97M-V": 2.12, "PBE0-D3(BJ)": 2.19, "r²SCAN-D4": 2.04, "B2GP-PLYP-D3(BJ)": 2.13, "CCSD(T)": 2.01}, {"member": "e⁻ + Te(CF3) → Te + CF3⁻ (X = CF3, trifluoromethyl)", "ωB97M-V": 0.37, "PBE0-D3(BJ)": 0.61, "r²SCAN-D4": 0.56, "B2GP-PLYP-D3(BJ)": 0.41, "CCSD(T)": 0.34}, {"member": "e⁻ + Te(vinyl) → Te + C2H3⁻ (X = vinyl, vinyl)", "ωB97M-V": 1.96, "PBE0-D3(BJ)": 2.18, "r²SCAN-D4": 2.11, "B2GP-PLYP-D3(BJ)": 2.04, "CCSD(T)": 1.92}, {"member": "e⁻ + Te(SiH3) → Te + SiH3⁻ (X = SiH3, silyl)", "ωB97M-V": 1.24, "PBE0-D3(BJ)": 1.37, "r²SCAN-D4": 1.33, "B2GP-PLYP-D3(BJ)": 1.4, "CCSD(T)": 1.19}, {"member": "e⁻ + Te(SiMe3) → Te + SiMe3⁻ (X = SiMe3, trimethylsilyl)", "ωB97M-V": 2.05, "PBE0-D3(BJ)": 2.21, "r²SCAN-D4": 2.16, "B2GP-PLYP-D3(BJ)": 2.14, "CCSD(T)": 1.93}, {"member": "e⁻ + TeF → Te + F⁻ (X = F)", "ωB97M-V": 0.17, "PBE0-D3(BJ)": 0.21, "r²SCAN-D4": 0.24, "B2GP-PLYP-D3(BJ)": 0.08, "CCSD(T)": 0.13}, {"member": "e⁻ + TeCl → Te + Cl⁻ (X = Cl)", "ωB97M-V": -0.93, "PBE0-D3(BJ)": -0.8, "r²SCAN-D4": -0.85, "B2GP-PLYP-D3(BJ)": -0.94, "CCSD(T)": -0.96}, {"member": "e⁻ + TeBr → Te + Br⁻ (X = Br)", "ωB97M-V": -1.09, "PBE0-D3(BJ)": -0.93, "r²SCAN-D4": -0.99, "B2GP-PLYP-D3(BJ)": -1.06, "CCSD(T)": -1.14}, {"member": "e⁻ + TeI → Te + I⁻ (X = I)", "ωB97M-V": -1.23, "PBE0-D3(BJ)": -1.04, "r²SCAN-D4": -1.11, "B2GP-PLYP-D3(BJ)": -1.13, "CCSD(T)": -1.24}, {"member": "e⁻ + Te(NH2) → Te + NH2⁻ (X = NH2, amido)", "ωB97M-V": 1.57, "PBE0-D3(BJ)": 1.72, "r²SCAN-D4": 1.64, "B2GP-PLYP-D3(BJ)": 1.54, "CCSD(T)": 1.44}, {"member": "e⁻ + Te(NMe2) → Te + NMe2⁻ (X = NMe2, dimethylamido)", "ωB97M-V": 1.37, "PBE0-D3(BJ)": 1.49, "r²SCAN-D4": 1.39, "B2GP-PLYP-D3(BJ)": 1.44, "CCSD(T)": 1.34}, {"member": "e⁻ + Te(OH) → Te + OH⁻ (X = OH, hydroxo)", "ωB97M-V": 0.9, "PBE0-D3(BJ)": 1.01, "r²SCAN-D4": 0.99, "B2GP-PLYP-D3(BJ)": 0.84, "CCSD(T)": 0.82}, {"member": "e⁻ + Te(OMe) → Te + OCH3⁻ (X = OMe, methoxo)", "ωB97M-V": 0.61, "PBE0-D3(BJ)": 0.65, "r²SCAN-D4": 0.63, "B2GP-PLYP-D3(BJ)": 0.62, "CCSD(T)": 0.6}, {"member": "e⁻ + Te(SH) → Te + SH⁻ (X = SH, sulfanyl)", "ωB97M-V": 0.0, "PBE0-D3(BJ)": 0.2, "r²SCAN-D4": 0.16, "B2GP-PLYP-D3(BJ)": 0.05, "CCSD(T)": -0.06}], "agreement": {"margin": 0.05, "all methods": {"on_each_member's_sign": {"agree": 16, "disagree": 1}, "on_each_pair's_order": {"agree": 127, "disagree": 2, "too_close_to_tell": 7}}, "PBE0-D3(BJ) against ωB97M-V": {"on_each_member's_sign": {"agree": 16, "disagree": 0, "too_close_to_tell": 1}, "on_each_pair's_order": {"agree": 130, "disagree": 0, "too_close_to_tell": 6}, "mean_difference": 0.141, "mean_absolute_difference_as_percent_of_the_mean_size": 10.8, "mean_absolute_difference_in_changes_between_members_as_percent_of_their_mean_size": 4.7}, "r²SCAN-D4 against ωB97M-V": {"on_each_member's_sign": {"agree": 16, "disagree": 0, "too_close_to_tell": 1}, "on_each_pair's_order": {"agree": 131, "disagree": 2, "too_close_to_tell": 3}, "mean_difference": 0.0782, "mean_absolute_difference_as_percent_of_the_mean_size": 6.9, "mean_absolute_difference_in_changes_between_members_as_percent_of_their_mean_size": 5.3}, "B2GP-PLYP-D3(BJ) against ωB97M-V": {"on_each_member's_sign": {"agree": 16, "disagree": 0, "too_close_to_tell": 1}, "on_each_pair's_order": {"agree": 130, "disagree": 0, "too_close_to_tell": 6}, "mean_difference": 0.04, "mean_absolute_difference_as_percent_of_the_mean_size": 4.8, "mean_absolute_difference_in_changes_between_members_as_percent_of_their_mean_size": 5.6}, "CCSD(T) against ωB97M-V": {"on_each_member's_sign": {"agree": 16, "disagree": 0, "too_close_to_tell": 1}, "on_each_pair's_order": {"agree": 132, "disagree": 0, "too_close_to_tell": 4}, "mean_difference": -0.0547, "mean_absolute_difference_as_percent_of_the_mean_size": 4.2, "mean_absolute_difference_in_changes_between_members_as_percent_of_their_mean_size": 3.2}}}, {"quantity": "the threshold at 0 K of dissociative ionisation, in eV", "methods_and_checks": ["A threshold is the least energy that an electron has to bring for the parts at rest, with no barrier or resonance calculated, and a negative one means that the step gives out energy. Single points in PySCF, in a triple-zeta basis with diffuse functions (quadruple zeta for CCSD(T)), on ωB97X-D3(BJ) structures, with a shared spin–orbit shift and, unless the value is vertical, zero-point energy. A member may never have been made. Each ion has the lowest form that any start reached. Other isomers weren't searched for, and may lie lower. The check that follows covers only the members that are marked as within it. On 16 measured thresholds of dissociative ionisation (of halomethanes, three hydrides and three carbonyls), ωB97M-V is off by a mean of 0.25 eV (2.1%), which passes the limit of 3% that was set beforehand, as do its trends."], "members": [{"member": "e⁻ + TeH → Te⁺ + H + 2 e⁻ (X = H)", "ωB97M-V": 11.73, "PBE0-D3(BJ)": 11.7, "r²SCAN-D4": 11.78, "B2GP-PLYP-D3(BJ)": 11.53, "CCSD(T)": 11.55}, {"member": "e⁻ + TeMe → Te⁺ + CH3 + 2 e⁻ (X = Me)", "ωB97M-V": 11.26, "PBE0-D3(BJ)": 11.28, "r²SCAN-D4": 11.16, "B2GP-PLYP-D3(BJ)": 11.08, "CCSD(T)": 11.05}, {"member": "e⁻ + Te(iPr) → Te⁺ + iPr + 2 e⁻ (X = iPr, isopropyl)", "note": "Te(iPr) keeps 1 imaginary mode, of up to 65i cm⁻¹, which pushing the atoms that way didn't remove.", "ωB97M-V": 11.05, "PBE0-D3(BJ)": 11.05, "r²SCAN-D4": 10.93, "B2GP-PLYP-D3(BJ)": 10.94, "CCSD(T)": 10.91}, {"member": "e⁻ + Te(tBu) → Te⁺ + tBu + 2 e⁻ (X = tBu, tert-butyl)", "ωB97M-V": 10.98, "PBE0-D3(BJ)": 10.94, "r²SCAN-D4": 10.83, "B2GP-PLYP-D3(BJ)": 10.88, "CCSD(T)": 10.86}, {"member": "e⁻ + Te(CF3) → Te⁺ + CF3 + 2 e⁻ (X = CF3, trifluoromethyl)", "ωB97M-V": 11.2, "PBE0-D3(BJ)": 11.1, "r²SCAN-D4": 11.09, "B2GP-PLYP-D3(BJ)": 10.96, "CCSD(T)": 10.96}, {"member": "e⁻ + Te(vinyl) → Te⁺ + C2H3 + 2 e⁻ (X = vinyl, vinyl)", "ωB97M-V": 11.65, "PBE0-D3(BJ)": 11.69, "r²SCAN-D4": 11.6, "B2GP-PLYP-D3(BJ)": 11.53, "CCSD(T)": 11.45}, {"member": "e⁻ + Te(SiH3) → Te⁺ + SiH3 + 2 e⁻ (X = SiH3, silyl)", "ωB97M-V": 11.68, "PBE0-D3(BJ)": 11.68, "r²SCAN-D4": 11.63, "B2GP-PLYP-D3(BJ)": 11.53, "CCSD(T)": 11.43}, {"member": "e⁻ + Te(SiMe3) → Te⁺ + SiMe3 + 2 e⁻ (X = SiMe3, trimethylsilyl)", "ωB97M-V": 11.96, "PBE0-D3(BJ)": 11.92, "r²SCAN-D4": 11.87, "B2GP-PLYP-D3(BJ)": 11.81, "CCSD(T)": 11.7}, {"member": "e⁻ + TeF → Te⁺ + F + 2 e⁻ (X = F)", "ωB97M-V": 12.49, "PBE0-D3(BJ)": 12.42, "r²SCAN-D4": 12.55, "B2GP-PLYP-D3(BJ)": 12.32, "CCSD(T)": 12.33}, {"member": "e⁻ + TeCl → Te⁺ + Cl + 2 e⁻ (X = Cl)", "ωB97M-V": 11.65, "PBE0-D3(BJ)": 11.71, "r²SCAN-D4": 11.75, "B2GP-PLYP-D3(BJ)": 11.46, "CCSD(T)": 11.42}, {"member": "e⁻ + TeBr → Te⁺ + Br + 2 e⁻ (X = Br)", "ωB97M-V": 11.14, "PBE0-D3(BJ)": 11.32, "r²SCAN-D4": 11.36, "B2GP-PLYP-D3(BJ)": 11.07, "CCSD(T)": 10.98}, {"member": "e⁻ + TeI → Te⁺ + I + 2 e⁻ (X = I)", "ωB97M-V": 10.69, "PBE0-D3(BJ)": 10.92, "r²SCAN-D4": 10.92, "B2GP-PLYP-D3(BJ)": 10.67, "CCSD(T)": 10.55}, {"member": "e⁻ + Te(NH2) → Te⁺ + NH2 + 2 e⁻ (X = NH2, amido)", "ωB97M-V": 11.23, "PBE0-D3(BJ)": 11.25, "r²SCAN-D4": 11.2, "B2GP-PLYP-D3(BJ)": 11.08, "CCSD(T)": 11.02}, {"member": "e⁻ + Te(NMe2) → Te⁺ + NMe2 + 2 e⁻ (X = NMe2, dimethylamido)", "ωB97M-V": 10.83, "PBE0-D3(BJ)": 10.87, "r²SCAN-D4": 10.81, "B2GP-PLYP-D3(BJ)": 10.8, "CCSD(T)": 10.71}, {"member": "e⁻ + Te(OH) → Te⁺ + OH + 2 e⁻ (X = OH, hydroxo)", "ωB97M-V": 11.6, "PBE0-D3(BJ)": 11.58, "r²SCAN-D4": 11.63, "B2GP-PLYP-D3(BJ)": 11.47, "CCSD(T)": 11.46}, {"member": "e⁻ + Te(OMe) → Te⁺ + OCH3 + 2 e⁻ (X = OMe, methoxo)", "ωB97M-V": 11.06, "PBE0-D3(BJ)": 11.02, "r²SCAN-D4": 11.04, "B2GP-PLYP-D3(BJ)": 11.02, "CCSD(T)": 11.0}, {"member": "e⁻ + Te(SH) → Te⁺ + SH + 2 e⁻ (X = SH, sulfanyl)", "ωB97M-V": 11.26, "PBE0-D3(BJ)": 11.38, "r²SCAN-D4": 11.39, "B2GP-PLYP-D3(BJ)": 11.12, "CCSD(T)": 11.04}], "agreement": {"margin": 0.05, "all methods": {"on_each_member's_sign": {"agree": 17, "disagree": 0}, "on_each_pair's_order": {"agree": 107, "disagree": 8, "too_close_to_tell": 21}}, "PBE0-D3(BJ) against ωB97M-V": {"on_each_member's_sign": {"agree": 17, "disagree": 0}, "on_each_pair's_order": {"agree": 117, "disagree": 2, "too_close_to_tell": 17}, "mean_difference": 0.0218, "mean_absolute_difference_as_percent_of_the_mean_size": 0.5, "mean_absolute_difference_in_changes_between_members_as_percent_of_their_mean_size": 18.7}, "r²SCAN-D4 against ωB97M-V": {"on_each_member's_sign": {"agree": 17, "disagree": 0}, "on_each_pair's_order": {"agree": 114, "disagree": 5, "too_close_to_tell": 17}, "mean_difference": 0.00471, "mean_absolute_difference_as_percent_of_the_mean_size": 0.8, "mean_absolute_difference_in_changes_between_members_as_percent_of_their_mean_size": 25.7}, "B2GP-PLYP-D3(BJ) against ωB97M-V": {"on_each_member's_sign": {"agree": 17, "disagree": 0}, "on_each_pair's_order": {"agree": 117, "disagree": 2, "too_close_to_tell": 17}, "mean_difference": -0.129, "mean_absolute_difference_as_percent_of_the_mean_size": 1.1, "mean_absolute_difference_in_changes_between_members_as_percent_of_their_mean_size": 14.1}, "CCSD(T) against ωB97M-V": {"on_each_member's_sign": {"agree": 17, "disagree": 0}, "on_each_pair's_order": {"agree": 115, "disagree": 0, "too_close_to_tell": 21}, "mean_difference": -0.179, "mean_absolute_difference_as_percent_of_the_mean_size": 1.6, "mean_absolute_difference_in_changes_between_members_as_percent_of_their_mean_size": 12.5}}}, {"quantity": "the threshold at 0 K of dissociative attachment, with the electron on what remains, in eV", "methods_and_checks": ["A threshold is the least energy that an electron has to bring for the parts at rest, with no barrier or resonance calculated, and a negative one means that the step gives out energy. Single points in PySCF, in a triple-zeta basis with diffuse functions (quadruple zeta for CCSD(T)), on ωB97X-D3(BJ) structures, with a shared spin–orbit shift and, unless the value is vertical, zero-point energy. A member may never have been made. Each ion has the lowest form that any start reached. Other isomers weren't searched for, and may lie lower. Thresholds of attachment aren't checked against measurements."], "members": [{"member": "e⁻ + TeH → Te⁻ + H (X = H)", "ωB97M-V": 0.83, "PBE0-D3(BJ)": 0.8, "r²SCAN-D4": 0.82, "B2GP-PLYP-D3(BJ)": 0.81, "CCSD(T)": 0.83}, {"member": "e⁻ + TeMe → Te⁻ + CH3 (X = Me)", "ωB97M-V": 0.36, "PBE0-D3(BJ)": 0.38, "r²SCAN-D4": 0.21, "B2GP-PLYP-D3(BJ)": 0.35, "CCSD(T)": 0.32}, {"member": "e⁻ + Te(iPr) → Te⁻ + iPr (X = iPr, isopropyl)", "note": "Te(iPr) keeps 1 imaginary mode, of up to 65i cm⁻¹, which pushing the atoms that way didn't remove.", "ωB97M-V": 0.15, "PBE0-D3(BJ)": 0.14, "r²SCAN-D4": -0.02, "B2GP-PLYP-D3(BJ)": 0.21, "CCSD(T)": 0.18}, {"member": "e⁻ + Te(tBu) → Te⁻ + tBu (X = tBu, tert-butyl)", "ωB97M-V": 0.08, "PBE0-D3(BJ)": 0.03, "r²SCAN-D4": -0.13, "B2GP-PLYP-D3(BJ)": 0.15, "CCSD(T)": 0.13}, {"member": "e⁻ + Te(CF3) → Te⁻ + CF3 (X = CF3, trifluoromethyl)", "ωB97M-V": 0.3, "PBE0-D3(BJ)": 0.19, "r²SCAN-D4": 0.13, "B2GP-PLYP-D3(BJ)": 0.23, "CCSD(T)": 0.24}, {"member": "e⁻ + Te(vinyl) → Te⁻ + C2H3 (X = vinyl, vinyl)", "ωB97M-V": 0.75, "PBE0-D3(BJ)": 0.78, "r²SCAN-D4": 0.64, "B2GP-PLYP-D3(BJ)": 0.8, "CCSD(T)": 0.72}, {"member": "e⁻ + Te(SiH3) → Te⁻ + SiH3 (X = SiH3, silyl)", "ωB97M-V": 0.78, "PBE0-D3(BJ)": 0.77, "r²SCAN-D4": 0.67, "B2GP-PLYP-D3(BJ)": 0.8, "CCSD(T)": 0.7}, {"member": "e⁻ + Te(SiMe3) → Te⁻ + SiMe3 (X = SiMe3, trimethylsilyl)", "ωB97M-V": 1.06, "PBE0-D3(BJ)": 1.01, "r²SCAN-D4": 0.91, "B2GP-PLYP-D3(BJ)": 1.08, "CCSD(T)": 0.98}, {"member": "e⁻ + TeF → Te⁻ + F (X = F)", "ωB97M-V": 1.6, "PBE0-D3(BJ)": 1.52, "r²SCAN-D4": 1.59, "B2GP-PLYP-D3(BJ)": 1.6, "CCSD(T)": 1.61}, {"member": "e⁻ + TeCl → Te⁻ + Cl (X = Cl)", "ωB97M-V": 0.75, "PBE0-D3(BJ)": 0.81, "r²SCAN-D4": 0.79, "B2GP-PLYP-D3(BJ)": 0.73, "CCSD(T)": 0.69}, {"member": "e⁻ + TeBr → Te⁻ + Br (X = Br)", "ωB97M-V": 0.24, "PBE0-D3(BJ)": 0.41, "r²SCAN-D4": 0.41, "B2GP-PLYP-D3(BJ)": 0.34, "CCSD(T)": 0.26}, {"member": "e⁻ + TeI → Te⁻ + I (X = I)", "ωB97M-V": -0.21, "PBE0-D3(BJ)": 0.01, "r²SCAN-D4": -0.04, "B2GP-PLYP-D3(BJ)": -0.05, "CCSD(T)": -0.17}, {"member": "e⁻ + Te(NH2) → Te⁻ + NH2 (X = NH2, amido)", "ωB97M-V": 0.33, "PBE0-D3(BJ)": 0.35, "r²SCAN-D4": 0.24, "B2GP-PLYP-D3(BJ)": 0.35, "CCSD(T)": 0.3}, {"member": "e⁻ + Te(NMe2) → Te⁻ + NMe2 (X = NMe2, dimethylamido)", "ωB97M-V": -0.07, "PBE0-D3(BJ)": -0.03, "r²SCAN-D4": -0.15, "B2GP-PLYP-D3(BJ)": 0.07, "CCSD(T)": -0.02}, {"member": "e⁻ + Te(OH) → Te⁻ + OH (X = OH, hydroxo)", "ωB97M-V": 0.7, "PBE0-D3(BJ)": 0.68, "r²SCAN-D4": 0.67, "B2GP-PLYP-D3(BJ)": 0.74, "CCSD(T)": 0.73}, {"member": "e⁻ + Te(OMe) → Te⁻ + OCH3 (X = OMe, methoxo)", "ωB97M-V": 0.17, "PBE0-D3(BJ)": 0.11, "r²SCAN-D4": 0.09, "B2GP-PLYP-D3(BJ)": 0.29, "CCSD(T)": 0.27}, {"member": "e⁻ + Te(SH) → Te⁻ + SH (X = SH, sulfanyl)", "ωB97M-V": 0.36, "PBE0-D3(BJ)": 0.48, "r²SCAN-D4": 0.43, "B2GP-PLYP-D3(BJ)": 0.39, "CCSD(T)": 0.32}], "agreement": {"margin": 0.05, "all methods": {"on_each_member's_sign": {"agree": 13, "disagree": 2, "too_close_to_tell": 2}, "on_each_pair's_order": {"agree": 107, "disagree": 8, "too_close_to_tell": 21}}, "PBE0-D3(BJ) against ωB97M-V": {"on_each_member's_sign": {"agree": 14, "disagree": 0, "too_close_to_tell": 3}, "on_each_pair's_order": {"agree": 117, "disagree": 2, "too_close_to_tell": 17}, "mean_difference": 0.0153, "mean_absolute_difference_as_percent_of_the_mean_size": 12.6, "mean_absolute_difference_in_changes_between_members_as_percent_of_their_mean_size": 19.2}, "r²SCAN-D4 against ωB97M-V": {"on_each_member's_sign": {"agree": 14, "disagree": 1, "too_close_to_tell": 2}, "on_each_pair's_order": {"agree": 114, "disagree": 5, "too_close_to_tell": 17}, "mean_difference": -0.0541, "mean_absolute_difference_as_percent_of_the_mean_size": 20.8, "mean_absolute_difference_in_changes_between_members_as_percent_of_their_mean_size": 25.5}, "B2GP-PLYP-D3(BJ) against ωB97M-V": {"on_each_member's_sign": {"agree": 15, "disagree": 1, "too_close_to_tell": 1}, "on_each_pair's_order": {"agree": 117, "disagree": 2, "too_close_to_tell": 17}, "mean_difference": 0.0418, "mean_absolute_difference_as_percent_of_the_mean_size": 10.9, "mean_absolute_difference_in_changes_between_members_as_percent_of_their_mean_size": 13.9}, "CCSD(T) against ωB97M-V": {"on_each_member's_sign": {"agree": 16, "disagree": 0, "too_close_to_tell": 1}, "on_each_pair's_order": {"agree": 116, "disagree": 0, "too_close_to_tell": 20}, "mean_difference": -0.00529, "mean_absolute_difference_as_percent_of_the_mean_size": 8.6, "mean_absolute_difference_in_changes_between_members_as_percent_of_their_mean_size": 11.9}}}]}